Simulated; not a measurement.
{"formula": "Sr2PtO4", "space_group": "Pbam", "property": "electric field gradients and quadrupole couplings", "method": {"name": "r²SCAN", "program": "dft", "known_error": "In our tests on 74 crystals, 83 quadrupole couplings of various elements lay typically 10% from the measured ones, and within 25% four times in five, though small ones can be far off."}, "notes": ["The gradients are for atoms at rest. Vzz is the tensor's principal value of largest size. A coupling is the size of eQVzz/h, for the isotope's tabulated quadrupole moment Q (Stone, IAEA, INDC(NDS)-0833, 2021). A site's number counts its element's sites in the structure's order.", "Spin–orbit coupling is left out, which can move the gradients at and beside Pt. In our tests it moved some heavy elements' by next to nothing, and Bi's in Bi₂Se₃ by over half.", "The remaining notes are on the crystal's structure and ground state.", "In our tests on compounds of Rh, Ir, Pd, Pt or Au with oxygen or a halogen, the gap in r²SCAN was typically 30 to 50% narrower than HSE06's, which may itself be too wide."], "structure": {"cell": {"a": 6.072, "b": 9.904, "c": 3.323}, "sites": [["Sr", "4g", 0.0761, 0.3193, 0], ["Pt", "2b", 0, 0, 0.5], ["O", "4g", 0.1957, 0.0498, 0], ["O", "4h", 0.1312, 0.8106, 0.5]], "relaxed_in": "r²SCAN", "starting_structure": "a calculated one from the Open Quantum Materials Database"}, "values": {"sites": {"Sr": {"Vzz_1e21_V_per_m2": -11.1, "asymmetry": 0.63, "isotope": "87Sr", "quadrupole_coupling_size_MHz": 82.0, "highest_NQR_line_MHz": 13.2}, "Pt": {"Vzz_1e21_V_per_m2": null}, "O1": {"Vzz_1e21_V_per_m2": -13.6, "asymmetry": 0.66, "Vzz_axis": "at 89° to its shortest bond (to Pt)", "isotope": "17O", "quadrupole_coupling_size_MHz": 8.43, "highest_NQR_line_MHz": 2.36}, "O2": {"Vzz_1e21_V_per_m2": 12.6, "asymmetry": 0.13, "Vzz_axis": "towards a neighbouring Pt", "isotope": "17O", "quadrupole_coupling_size_MHz": 7.77, "highest_NQR_line_MHz": 2.32}}}, "ground_state": {"method": "r²SCAN", "program": "dft", "energy_above_hull_meV_per_atom": 59, "magnetic_order": "none"}, "notes_on_the_results": {"notes": ["In 10²¹ V/m², Vzz comes out as −31.7 (asymmetry 0.09) at Pt. That isn't given as a value, since it's what is left of large parts that cancel, on which our codes have disagreed.", "By Löwdin's projections, O1's p orbital along the axis of Vzz holds 1.83 electrons, and the two across it 1.53 each on average; O2's p orbital along the axis of Vzz holds 1.47 electrons, and the two across it 1.75 each on average. These counts move charge from anions to cations, so they compare only between sites with like neighbours, and to about 0.03 electron. In our tests such counts followed large changes of a gradient, but not always those of about 10%."]}, "run_times": {"this_property": ["r²SCAN single point with electric field gradients (14 atoms, 192 k-points): 14 s on 4 vCPUs (AMD EPYC).", "r²SCAN single point (14 atoms, 192 k-points): 22 s on 4 vCPUs (AMD EPYC).", "Together these used 2.4 vCPU-minutes."]}}